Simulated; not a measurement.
{"step": "HN(CH3)2* → N(CH3)2* + H*", "face": "D0₂₃-ZrAl₃(110)", "about": "Part of a network of reactions for the thermal atomic layer deposition of ZrAl3 on itself. The slab was cut from the crystal at rev-vdW-DF2's lattice (a = 4.007, c = 17.296 Å), and is 8.6 Å thick, with its lowest 57% of atoms held and Al outermost. In rev-vdW-DF2 it had the lowest surface energy of 26 endings of 5 low-index faces that aren't polar, each in its smallest cell, at chemical potentials midway between those of the film's equilibria with its two neighbouring solids. In rev-vdW-DF2's tests of this slab with Cl, CO and an adatom, a finer k-mesh than the energies' moved an energy of adsorption by up to 0.03 eV (1.9%), a wider cell (where the site was the same) by 0.01 eV (0.7%), and more held layers by 0.05 eV (3.6%), where the percentages are of those energies' mean size. The film is taken to be this form of the crystal, though it may grow in another, or be amorphous.", "method": "Plane-wave PAW DFT in our DFT code. rev-vdW-DF2 made the structures and vibrations, from starts that learned potentials proposed, and r²SCAN+rVV10, optB88-vdW and RPBE are single points on those structures. optB88-vdW is close kin to rev-vdW-DF2, so their agreement shows little, and RPBE has no dispersion, so it binds large fragments too weakly. A star marks what is adsorbed. Each fragment is alone in its cell on a clean face, where a film that grows is crowded and rough. Energies are electronic, with no zero-point energy unless they say so. The slab is Al66Zr18, with its lowest 48 atoms held, in a cell of 1.47 nm² by 25 Å, with a dipole correction. Its k-mesh is 2×2 shifted for structures and 3×3 shifted for energies, which are extrapolated from a Gaussian smearing of 0.2 eV. Each energy had a search for lower electronic states. rev-vdW-DF2's also tested for a magnet, and the other methods have spin only where it found one. Wavenumbers are with the slab held still, so by the reduced mass the stretch of a bond to one of its atoms is too low, by up to about half where that atom is much the lighter. Reactants and products are each at their lowest found, and apart, from runs that aren't among those timed here. Free molecules and solids were relaxed in rev-vdW-DF2 too, in cells and meshes of their own, and each method has one cutoff for them and the slab. Atoms count as bonded within 1.22 times the sum of their covalent radii plus 0.1 Å, and hollows of different stacking aren't told apart.", "search": "The learned potential PET-MAD began 18 scans and 40 guesses with the bonds half made, and refined the lowest, which it also tried at 24 other places. Another learned potential climbed from 32 copies of the lowest tops. DFT tried 3 of the lowest paths, and a lower one may exist. Moves between sites and conformers are taken to be faster than the step. One calculator jumped between all these structures, which is the likely cause of any warning on its trajectory's energy.", "known_errors": ["Against 15 barriers of small molecules on Ru, Rh, Ir and NiAl, derived from measurements (three are those of functionals that match molecular beams, one of them RPBE), the mean absolute error was 0.41 eV (46% of the mean size) in rev-vdW-DF2, 0.50 (55%) in r²SCAN+rVV10, 0.35 (39%) in optB88-vdW and 0.16 (18%) in RPBE. On average rev-vdW-DF2 put the 7 from the gas 0.56 eV (77%) too low, the 5 splittings on the surface 0.29 eV (31%) too low and the 3 recombinations 0.28 eV (22%) too high. In rev-vdW-DF2, 29 differences between them of over 0.2 eV (0.87 on average) were 58% off, and 86% had the right sign. So rev-vdW-DF2 missed our pass mark (0.2 eV and 25%, with differences under 50% off and 85% right in sign). RPBE met it. Trends between faces are barely tested. No measured case had a halogen, a precursor or a large ligand, or was on Mo or a silicide.", "A random 162 steps were searched again on PET-MAD alone, about three times as hard and from another seed. In rev-vdW-DF2 its top was over 0.1 eV lower (about 14% of a typical barrier) in 24, and that much higher in 11. Only 10 of the lower ones were converged saddles that lead to the products, and those were at most 0.5 eV lower.", "As a test of the program alone, VASP made r²SCAN+rVV10 single points on the same structures for 1099 steps of smaller fragments without spin. Its barriers differed from our DFT code's by a mean 0.004 eV (0.6% of their mean size), and by at most 0.03."], "outcome": "The top is a saddle that was converged on DFT's forces, with a negative curvature along its mode. DFT relaxations from its two sides gave the structures before and after it. Those could stop at 0.05 eV/Å, so either may be a shelf and no true minimum.", "top_above_the_reactants_eV": {"rev-vdW-DF2": 1.04, "r²SCAN+rVV10": 1.19, "optB88-vdW": 1.01, "RPBE": 1.08, "range": "0.18 eV, 17% of their mean size (0.18 eV without RPBE)"}, "top_above_the_free_molecule_eV": {"rev-vdW-DF2": -0.2, "r²SCAN+rVV10": -0.16, "optB88-vdW": -0.27, "RPBE": 0.45, "range": "0.72 eV, 267% of their mean size (0.11 eV without RPBE)", "signs": "differ, but only by RPBE's"}, "reaction_energy_eV": {"rev-vdW-DF2": -0.67, "r²SCAN+rVV10": -0.67, "optB88-vdW": -0.7, "RPBE": -0.47, "range": "0.23 eV, 37% of their mean size (0.03 eV without RPBE)", "signs": "agree"}, "rates": {"about": "By transition-state theory, at kT/h over the highest in free energy of the top and the two sides, with no tunnelling, diffusion or count of equivalent paths. Where two fragments meet, a constant is per site, and is to be multiplied by both coverages. The adsorbate's atoms vibrate harmonically on a rigid slab, with imaginary modes and those under 50 cm⁻¹ raised to that, which understates the entropy of what is loosely bound.", "°C": [200, 300, 400], "forward": {"rev-vdW-DF2_zero_point_change_to_the_top_eV": -0.27, "rev-vdW-DF2_prefactor_over_the_top_at_300_°C_per_s": "1.1e+13", "log10_rate_constant_per_s": {"rev-vdW-DF2": [4.8, 6.3, 7.4], "r²SCAN+rVV10": [3.2, 5.0, 6.3], "optB88-vdW": [5.2, 6.6, 7.7], "RPBE": [4.4, 6.0, 7.1], "range": [2.0, 1.6, 1.4], "range_without_RPBE": [2.0, 1.6, 1.4]}}, "backward": {"rev-vdW-DF2_zero_point_change_to_the_top_eV": -0.09, "rev-vdW-DF2_prefactor_over_the_top_at_300_°C_per_s": "1.1e+14", "log10_rate_constant_per_s": {"rev-vdW-DF2": [-3.3, -0.2, 2.0], "r²SCAN+rVV10": [-4.9, -1.5, 0.9], "optB88-vdW": [-3.3, -0.2, 2.0], "RPBE": [-1.5, 1.3, 3.2], "range": [3.4, 2.8, 2.3], "range_without_RPBE": [1.6, 1.3, 1.1]}}, "from_the_gas": {"about": "Of an ideal gas that is trapped at every collision, and then either leaves or takes this step, on 15 sites a nm².", "collisions_per_site_and_s_at_10_Pa": [12000.0, 11000.0, 10000.0], "log10_chance_per_collision": {"rev-vdW-DF2": [-0.2, -0.4, -0.7], "r²SCAN+rVV10": [-0.4, -0.7, -0.9], "optB88-vdW": [0.0, -0.2, -0.3], "RPBE": [-6.7, -6.0, -5.5], "range": [6.7, 5.8, 5.2], "range_without_RPBE": [0.4, 0.5, 0.6]}}}, "in_rev-vdW-DF2": {"apart": {"HN(CH3)2*": "N to 1 Al", "N(CH3)2*": "N to 2 Al", "H*": "H to 2 Al"}, "along_the_path": {"before": {"eV_against_the_top_on_the_structures_mesh": -1.03, "parting_N5–H6_Å": 1.03, "bonded": "N to 1 Al"}, "top": {"eV_against_the_top_on_the_structures_mesh": 0.0, "parting_N5–H6_Å": 1.61, "bonded": "N to 1 Al; H to 1 Al"}, "after": {"eV_against_the_top_on_the_structures_mesh": -1.01, "parting_N5–H6_Å": 3.02, "bonded": "N to 2 Al; H to 2 Al"}}, "at_the_top": {"bonds_to_the_slab_Å": {"N5–Al(s)": [1.91], "H6–Al(s)": [1.79]}, "own_bonds_Å": {"C1–N5": 1.45, "N5–C7": 1.45}, "bader_charge_e": -1.05, "bader_charges_e": {"C1": 0.34, "N5": -1.25, "C7": 0.34}, "work_function_eV": {"clean": 4.21, "with_it": 4.0}, "largest_move_of_a_slab_atom_Å": 0.24, "wavenumbers_cm-1": "783i 51 68 83 176 180 211 246 347 487 707 781 921 1036 1063 1109 1154 1220 1384 1408 1413 1426 1434 1452 2869 2874 2918 2924 2983 2984", "structure_Å": "C1 0.00 0.00 2.86; H2 0.50 0.51 3.70; H3 0.77 -0.47 2.23; H4 -0.64 -0.80 3.28; N5 -0.78 0.94 2.07; H6 0.23 1.96 1.33; C7 -1.71 1.72 2.85; H8 -2.18 2.49 2.23; H9 -1.20 2.21 3.70; H10 -2.52 1.09 3.27; Al(s) -1.03 0.68 0.19; Al(s) 1.13 2.87 0.08"}}, "notes": ["No barrier was sought between the gas and its adsorbed state."], "run_times": ["a search for a fragment's poses with the learned potential PET-MAD (94 atoms): 465 s on 16 vCPUs (Intel Xeon).", "a search for a step's saddles with the learned potential PET-MAD (94 atoms): 1,185 s on 16 vCPUs (AMD EPYC).", "rev-vdW-DF2 search for a saddle and its ends in our DFT code, with the learned potential PET-MAD choosing the steps (94 atoms): 806 s on 16 vCPUs (AMD EPYC).", "rev-vdW-DF2 relaxation of a slab in our DFT code (84 atoms): 34 s on 16 vCPUs (Intel Xeon).", "rev-vdW-DF2 single point on a slab in our DFT code, with a search for lower electronic states, 3 runs (84 to 94 atoms): 63 to 274 s each on 16 vCPUs (AMD EPYC, Intel Xeon).", "r²SCAN+rVV10 single point on a slab in our DFT code, with a search for lower electronic states, 2 runs (84 to 94 atoms): 99 to 426 s each on 16 vCPUs (AMD EPYC, Intel Xeon).", "optB88-vdW single point on a slab in our DFT code, with a search for lower electronic states, 2 runs (84 to 94 atoms): 56 to 117 s each on 16 vCPUs (AMD EPYC, Intel Xeon).", "RPBE single point on a slab in our DFT code, with a search for lower electronic states, 2 runs (84 to 94 atoms): 31 to 62 s each on 16 vCPUs (AMD EPYC, Intel Xeon).", "searches for saddles and their ends with a learned potential, and not DFT (94 atoms): 22 s on one shared H100.", "rev-vdW-DF2 force constants of an adsorbate by finite differences in our DFT code, 2 runs (94 atoms): 749 to 770 s each on 16 vCPUs (Intel Xeon)."]}